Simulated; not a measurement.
{"formula": "ThPtGa", "space_group": "P-62m", "property": "dilute substitutional solute", "of": {"solute": "Ta"}, "method": {"name": "r²SCAN supercell, relaxed in a fixed cell and corrected for its strain", "program": "dft", "known_error": "In pure non-magnetic metals, plain r²SCAN missed 22 measured heats of solution by 0.13 eV on average and up to 0.5, 32 changes of volume by 0.6 Å³ and up to 3.8, with transition metals' the worst, and 18 bindings with a vacancy by 0.07 eV and up to 0.2, and all three heats at saturation were 0.3 to 0.7 eV too high; no compound was checked."}, "notes": ["One atom of Ta took the place of one of Th or Pt or Ga in a supercell of 54 atoms that repeats every 11.0 Å, and the atoms were relaxed in the fixed cell. Each of four unlike sites was calculated.", "An element's sites are numbered in the order in which the structure lists them.", "The values leave out spin–orbit coupling."], "caution": "The crystal's structure or ground state is in some doubt; see the notes after the results.", "structure": {"cell": {"a": 7.347, "c": 4.092}, "sites": [["Th", "3f", 0.4146, 0, 0], ["Pt", "1a", 0, 0, 0], ["Pt", "2d", "1/3", "2/3", 0.5], ["Ga", "3g", 0.7609, 0, 0.5]], "relaxed_in": "r²SCAN", "starting_structure": "a calculated one from the Materials Project"}, "values": {"replaces": "Th", "heat_of_solution_from_its_element_eV": 1.22, "chemical_potential_of_the_replaced_atom_for_that_heat_from_its_element_eV": -1.4, "heat_of_solution_at_saturation_eV": 1.38, "change_of_volume_Å3_per_solute_atom": -14.0}, "ground_state": {"method": "r²SCAN", "program": "dft", "energy_above_hull_meV_per_atom": 0, "magnetic_order": "none"}, "notes_on_the_results": {"notes": ["Its heat of solution on Th is 1.22 eV, counted from bcc Ta (space group Im-3m). That is for the growth of the host that favours the solute most, with a chemical potential, counted from the element at 0 K, of −1.40 eV for Th, in equilibrium with solid Th₃Pt₄Ga₄ (structure by analogy). The heat would be 1.34 eV on Pt1, 1.65 eV on Ga and 2.09 eV on Pt2, in the growth that favours each. So those differences needn't be site preferences. The Ta prefers the site of Th to that of Pt1 by 0.50 eV where the host is grown poorest in Th, and the site of Pt1 to that of Ga by 0.31 eV where it is poorest in Pt or Ga. At saturation the heat on Th is 1.38 eV, with chemical potentials, counted from the elements at 0 K, of −0.16 eV for Ta and −1.40 eV for Th, in equilibrium with solid Th₃Pt₄Ga₄ (structure by analogy), solid Ta₃Ga₂ from the Materials Project and solid Ta₃Pt (structure by analogy). That heat depends on how stable solid Th₃Pt₄Ga₄ and solid Ta₃Pt really are, for which only a predicted structure was used. The higher the heat at saturation, the less dissolves.", "With the Ta on Th, relaxing moves the nearest atoms: 5 Pt by 0.11 to 0.25 Å inwards; 6 Ga by 0.06 Å inwards on average. The Ta ends 0.24 Å off the site, and as nearest neighbours has 5 Pt at 2.70 to 2.84 Å and 6 Ga at 3.16 to 3.35 Å. By the cell's stress and the host's bulk modulus, each atom of Ta would shrink the crystal by 14.0 Å³, or 66% of a mean atom's volume. For the fixed cell's strain, 0.05 eV has been taken off its energy there. For a large misfit, larger cells changed the heats by up to 0.2 eV in our three tests, and may change them by more. The Ta has next to no moment.", "On Pt1 the Ta would change the volume by +6.0 Å³, has a moment of 0.45 μB, and has 6 Ga at 2.66 to 2.84 Å and 3 Th at 3.10 Å. On Ga it would change the volume by +8.1 Å³, has next to no moment, and has 4 Pt at 2.64 to 2.68 Å and 2 Ga at 3.03 Å. On Pt2 it would change the volume by +1.9 Å³, has next to no moment, and has 3 Ga at 2.81 Å and 6 Th at 3.02 Å.", "No site between the atoms was calculated. Each cell was relaxed again after the Ta had been pushed 0.3 Å off its place, so that no symmetry could hold it. That gained no more than 0.02 eV. A lower form may still have been missed. Zero-point motion and the entropy of vibrations are left out.", "The remaining notes are on the crystal's structure and ground state.", "Learned potentials relaxed some other structures of this formula and put them higher, and DFT didn't calculate them, so one may still be lower."]}, "run_times": {"this_property": ["Choice of a supercell: 2 s on 16 vCPUs (AMD EPYC).", "r²SCAN single point, 11 runs: from 82 s (9 atoms, 1,050 k-points) to 21 min (54 atoms, 175 k-points, spin-polarised) on 16 vCPUs (Intel Xeon), summing to 60 min.", "r²SCAN relaxation in a fixed cell, 13 runs (54 atoms, 3×3×3 k-mesh): from 65 s (4 steps) to 19 min (spin-polarised, 6 steps) on 16 vCPUs (Intel Xeon), summing to 53 min.", "Together these used 30 vCPU-hours.", "Its runs, timed or not, include those on the perfect crystal, but not any shared ones behind its elements' energies and its competing phases."]}}